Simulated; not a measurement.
{"formula": "Ce3Pt3In2Sn", "space_group": "Amm2", "property": "orbital make-up of the electronic states", "method": {"name": "r²SCAN, with Löwdin's projections of the states", "program": "our DFT code", "known_error": "In our tests on 61 crystals, our DFT code and VASP agreed within 0.05 eV on a centre and 1 point on a share nine times in ten, but another choice of orbitals often changes a share by 10 to 60% of itself, and typically moves a centre by 0.1 eV, or by 0.3 for an early metal's d and 0.7 for a metal's p."}, "notes": ["Our DFT code projects the states on free atoms' orbitals, made orthogonal by Löwdin's method, and our own script averages over energy, so counts and shares are approximate.", "A shell's centre is the mean energy of the middle 80% of its filled states, over all its element's atoms, and its marks are the means around their 10% and 90% points. Its count includes its share of the bonds, so a formally empty shell has one too.", "Energies are from the Fermi level, and states are counted down to −12 eV, or −17 for Ce 5d, In 5s, In 5p, Sn 5s and Sn 5p. A shell may have gaps between its marks, so its centre is a mean and needn't be a level. Weight in a distant band can pull a mark far out, and the centre too.", "Densities of states are of both spins, and are converged to about 5%, except beside narrow peaks and in dips. Those at the Fermi level are averaged over about 0.1 eV, so beside a steep edge they take in its tail.", "The rest of the states lies in shells that aren't named, such as most elements' outer s, or in no orbital, as between the atoms. Most metals' empty p shells aren't projected on, so their neighbours' counts and shares take in part of that weight.", "The d shell of Ce is wide enough to take in part of the neighbours' states, so its weight in the filled states and at the Fermi level can be too high.", "The remaining notes are on the crystal's structure and ground state.", "r²SCAN leaves the 4f electron of trivalent Ce at the Fermi level, which can make an insulator a metal. A partly filled 4f shell has several states in r²SCAN, and a calculation can end in one that is up to 0.1 eV per atom above the lowest.", "r²SCAN can give a metal moments that are too large, or that the real one lacks, and can choose the wrong order."], "caution": "The crystal's structure or ground state is in some doubt; see the notes after the results.", "structure": {"cell": {"a": 4.143, "b": 13.192, "c": 7.607}, "sites": [["Ce", "2a", 0, 0, 0], ["Ce", "4d", 0, 0.2076, 0.3789], ["Pt", "2a", 0, 0, 0.5819], ["Pt", "4e", 0.5, 0.1669, 0.0859], ["In", "4e", 0.5, 0.124, 0.7109], ["Sn", "2b", 0.5, 0, 0.3374]], "relaxed_in": "r²SCAN", "starting_structure": "a calculated one from the Open Quantum Materials Database"}, "values": {"filled_shells": {"Ce 5d": {"electrons_per_atom": 2.2, "centre_eV": -2.56, "lower_mark_eV": -5.7, "upper_mark_eV": -0.3}, "Ce 4f": {"electrons_per_atom": 1.2, "centre_eV": -0.23, "lower_mark_eV": -2.1, "upper_mark_eV": 0.0}, "Pt 5d": {"electrons_per_atom": 8.9, "centre_eV": -3.42, "lower_mark_eV": -4.3, "upper_mark_eV": -2.4}, "In 5s": {"electrons_per_atom": 1.1, "centre_eV": -5.63, "lower_mark_eV": -7.6, "upper_mark_eV": -1.8}, "In 5p": {"electrons_per_atom": 2.0, "centre_eV": -2.45, "lower_mark_eV": -5.7, "upper_mark_eV": -0.3}, "Sn 5s": {"electrons_per_atom": 1.3, "centre_eV": -7.56, "lower_mark_eV": -9.0, "upper_mark_eV": -2.5}, "Sn 5p": {"electrons_per_atom": 2.7, "centre_eV": -2.75, "lower_mark_eV": -5.4, "upper_mark_eV": -0.4}}, "states_at_the_fermi_level_per_eV_per_atom": 1.26, "mean_states_per_eV_per_atom_in_ranges_from_the_fermi_level": {"−1.5 to 0 eV": 0.77, "−0.3 to 0 eV": 1.67, "0 to 0.3 eV": 0.56, "0 to 1.5 eV": 1.49}, "shares_at_the_fermi_level_percent": {"Ce 4f": 65, "Ce 5d": 14, "In 5p": 9, "Sn 5p": 4, "Pt 5d": 3, "the rest": 3}, "states_at_the_fermi_level_per_eV_per_atom_of_its_element": {"Ce 5d": 0.54, "Ce 4f": 2.47, "Pt 5d": 0.13, "In 5s": 0.024, "In 5p": 0.51, "Sn 5s": 0.015, "Sn 5p": 0.45}}, "ground_state": {"method": "r²SCAN", "program": "our DFT code", "energy_above_hull_meV_per_atom": 0, "magnetic_order": "antiferromagnetic", "kind_of_order_is_decided_in_this_method": false}, "notes_on_the_results": {"notes": ["Within 1.5 eV of the Fermi level the density of states, per eV and atom and averaged over about 0.1 eV, is highest (5.79) at the upper end of that range. Within 1.5 eV of the Fermi level it is lowest (0.30) at the lower end of that range.", "These states are calculated without spin–orbit coupling, which would split Ce 4f, In 5p, Pt 5d and Sn 5p.", "The remaining notes are on the crystal's structure and ground state.", "The magnetic order is undecided, since the lowest states are too close to rank with confidence."]}, "run_times": {"this_property": ["Our DFT code, r²SCAN single point with density of states (18 atoms, 6×6×6 k-mesh, 10×10×10 k-mesh for the density of states, spin-polarised): 11 min on 16 vCPUs (Intel Xeon)."]}}